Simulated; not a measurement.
{"subject": "Diffusion of one Mo adatom on two layers of pseudomorphic Rh on Ir(111)", "series": ["Adatoms on two layers of pseudomorphic Rh on Ir(111), in which the adatom changes", "Mo adatoms on Ir(111), with a pseudomorphic cap beneath them, in which the cap changes"], "substrate": "The cell has Ir₄₈Rh₃₂ and one adatom, in 10.83 × 10.83 Å at 60°, and is 24.4 Å high. It was cut from the fcc crystal (a = 3.830 Å in PBEsol), with close-packed rows along x, and its lowest 32 atoms are held. The added element's arrangement is a chosen model, begun on the sites that continue the metal's own stacking, and wasn't compared with others, such as mixed, clustered or misfitted ones. The clean slab was relaxed in each semilocal method, also from one random shake, which found nothing lower by over 0.02 eV. No other reconstruction was tried, whatever the real face does.", "method": {"PBEsol": "Plane-wave PAW in the DFT code, with a cutoff of 420 eV (the middle of a smooth one), 3 × 3 k-points centred on Γ, Gaussian smearing of 0.15 eV extrapolated to zero, and a dipole correction. Sites and saddles were run without spin, unless a test of each found a lower magnetic state. Each site and saddle is converged to 0.03 eV/Å on DFT's own forces, and each saddle's DFT curvature along its path is negative or nearly zero, unless a doubt says otherwise. Forces had an SCF tolerance of 1e-6 eV an atom, which is looser than the default. Each energy had the default, and the program's search for lower electronic states. In a magnetic slab that search keeps the order of the slab's moments.", "r²SCAN+rVV10": "Converged in the same way at its own lattice constant (+0.1%), with a cutoff of 570 eV. Its points began at PBEsol's, and it had no search of its own for other sites or paths.", "RPBE": "Converged in the same way at its own lattice constant (+1.5%), with a cutoff of 420 eV. Its points began at PBEsol's, and it had no search of its own for other sites or paths.", "search": "The learned potential PET-MAD-S v1.6.0, corrected to this case's 13 PBEsol points, proposed the structures. From 6 unlike places it found 2 sites and traced 2 paths between sites, and 4 exchanges with one surface atom, of which DFT followed the lowest if it came within about 0.6 eV of the hops. Every energy here is DFT's, but which sites a saddle joins, and the stability of each point in other directions, rest on that corrected potential. An exchange that DFT didn't follow can still end far below the adatom's lowest site.", "left_out": "The energies have no zero-point or thermal part, and no spin–orbit coupling. The cell is neutral, and the surface has no defects but those named."}, "known_errors": ["No measurement on a strained, capped, alloyed or partly covered metal was compared. Against 87 measured barriers on flat faces, mostly of metals, r²SCAN+rVV10's median error is 26% (0.08 eV), more often too high than too low, which misses our mark of 20%. Between cases that share an adatom or a substrate and differ by over 0.1 eV, it has the right order in 169 of 186 pairs, with a mean error of 47% of the mean difference. The measurements have errors too, and those of different laboratories sometimes differ severalfold. On the 67 that all three have, the median errors are 25% in r²SCAN+rVV10, 26% in PBEsol and 19% in RPBE.", "Against 26 measured adsorption energies of metal atoms, nearly all on metals, r²SCAN+rVV10's median error is 26% (0.53 eV; always guessing the measured median gives 15%), and it binds too strongly in 21. That misses our mark of 10%.", "A harder search from other starts, begun on another potential, was made for 24 random cases of this sort. It changed none of 31 barriers by over 0.03 eV, and 2 more had a value in only one of the searches. Rearranged structures are only met by chance, and it met one over 0.1 eV below the usual search's lowest in 1 of those cases. In one its lowest site was 1.6 eV (20%) higher.", "In 15 random cases on flat metals, two more layers with a finer k-mesh and more vacuum changed barriers by a mean of 0.01 eV (2% of their mean size) and at most 0.03 eV, and adsorption energies by a mean of 0.04 eV (1% or less of their mean size) and at most 0.14 eV. In 1 case the larger cell gave no barrier. In one more the two cells' lowest sites were unlike structures, 2.8 eV apart.", "In 11 random cases on flat metals, a wider cell changed barriers by a mean of 0.01 eV (3% of their mean size) and at most 0.07 eV, and adsorption energies by a mean of 0.04 eV (1% of their mean size) and at most 0.11 eV. In one more the two cells' lowest sites were unlike structures, 1.1 eV apart."], "meanings": "An adsorption energy is from the clean slab and the free atom, and is negative where the atom binds. A barrier for hopping is the highest saddle on the lowest route that was found from the adatom's lowest site to a copy of it, less that site's energy. A structure counts as rearranged, and not as a site, if an atom of the slab has left its place, or if the adatom lies over 2 Å below where it would touch the slab from above (by covalent radii).", "doubts": ["Some of these results are doubtful; see the notes after them."], "energies_eV": {"barrier for hopping, in the easiest direction": {"PBEsol": 0.52, "r²SCAN+rVV10": 0.511, "RPBE": 0.486}, "adsorption energy": {"PBEsol": -6.114, "r²SCAN+rVV10": -4.965, "RPBE": -4.712}}, "agreement_between_methods": ["The barrier for hopping spans 0.034 eV among these 3 methods, or 7% of their mean size.", "The adsorption energy spans 1.402 eV among these 3 methods, or 27% of their mean size.", "They agree on the sign of each energy that more than one of them gives."], "rates_per_second": {"about": "At 25, 100, 250 and 400 °C, for crossing one copy of that saddle from the site that its barrier counts from, by transition-state theory with no tunnelling or recrossing. Every method takes PBEsol's prefactors, which treat the adatom alone, on a held slab, as a quantum harmonic oscillator. The prefactors haven't been checked against measurements, and an error of 0.1 eV in a barrier changes a rate 49-fold at 25 °C and 5.6-fold at 400 °C.", "hopping, in the easiest direction": {"prefactor": "3.5e12, 3.5e12, 3.5e12, 3.5e12 (from vibrations of 4.3, 4.3 and 7.4 THz at the site, and 5.5 and 7.3 THz across the saddle)", "PBEsol": "5.7e3, 3.3e5, 3.4e7, 4.5e8", "r²SCAN+rVV10": "8.1e3, 4.4e5, 4.2e7, 5.2e8", "RPBE": "2.2e4, 9.6e5, 7.3e7, 8.0e8", "fastest_over_slowest": "3.8, 2.9, 2.1, 1.8"}}, "routes_in_PBEsol": {"barrier for hopping, in the easiest direction": "Routes of this height span the whole plane. On the corrected potential one of them has 2 moves, of 1.6 and 1.6 Å, and advances by (-2.7, 0.0) Å."}, "sites_and_saddles_in_PBEsol": {"lowest site": {"place": "an hcp hollow (above an atom of the second layer)", "nearest_neighbours_A": "3 Rh at 2.28", "height_over_the_clean_slab's_outermost_atom_A": 1.59, "most_displaced_atom_of_the_slab": "Rh, by 0.16 Å", "adatom's_Bader_charge_e": 0.71, "adatom's_Hirshfeld_moment_muB": 0.0, "change_in_the_work_function_eV": -0.73, "atoms_around_the_adatom_A": "Mo 0.00 0.00 0.00; Rh 0.00 -1.71 -1.51; Rh -1.48 0.85 -1.51; Rh 1.48 0.85 -1.51; Rh 2.73 -1.58 -1.57; Rh -2.73 -1.58 -1.57; Rh 0.00 3.15 -1.57; Rh 0.00 0.00 -3.70"}, "saddle of the hop": {"energy_over_the_lowest_site_eV": 0.52, "place": "a bridge", "nearest_neighbours_A": "2 Rh at 2.22, 1 Rh at 2.64", "height_over_the_clean_slab's_outermost_atom_A": 1.59, "most_displaced_atom_of_the_slab": "Rh, by 0.22 Å", "adatom's_Bader_charge_e": 0.69, "adatom's_Hirshfeld_moment_muB": 0.0, "change_in_the_work_function_eV": -0.71, "adatom's_rough_share_of_the_motion_along_the_path": 0.87, "atoms_around_the_adatom_A": "Mo 0.00 0.00 0.00; Rh 0.85 -1.32 -1.56; Rh -0.72 1.40 -1.56; Rh -1.92 -1.11 -1.43; Rh 2.08 1.20 -1.49; Rh 0.74 0.43 -3.70; Rh -0.60 -3.53 -1.58; Rh -3.36 1.25 -1.58; Rh 3.50 -1.15 -1.59; Rh 0.76 3.60 -1.59"}, "other site 1": {"energy_over_the_lowest_site_eV": 0.2, "place": "an fcc hollow (above no atom of the second layer)", "nearest_neighbours_A": "3 Rh at 2.27", "height_over_the_clean_slab's_outermost_atom_A": 1.58, "most_displaced_atom_of_the_slab": "Rh, by 0.20 Å", "adatom's_Bader_charge_e": 0.73, "adatom's_Hirshfeld_moment_muB": 0.0, "change_in_the_work_function_eV": -0.66, "atoms_around_the_adatom_A": "Mo 0.00 0.00 0.00; Rh -1.49 -0.86 -1.47; Rh 1.49 -0.86 -1.47; Rh 0.00 1.73 -1.47; Rh -2.75 1.59 -1.56; Rh 2.75 1.59 -1.56; Rh 0.00 -3.17 -1.56; Rh -1.35 0.78 -3.69; Rh 0.00 -1.55 -3.69; Rh 1.35 0.78 -3.69"}}, "clean_surface": {"work_function_eV": {"PBEsol": 5.28, "r²SCAN+rVV10": 5.21, "RPBE": 4.96}, "top_layer's_d_band_centre_from_the_Fermi_level_eV": {"PBEsol": {"Rh": -1.76}}, "largest_Hirshfeld_moment_of_an_atom_muB": {"PBEsol": 0.0, "r²SCAN+rVV10": 0.42, "RPBE": 0.0}}, "free_atom": {"moment_muB": {"PBEsol": 6.0, "r²SCAN+rVV10": 6.0, "RPBE": 6.0}}, "notes_on_the_results": {"doubts": ["For the clean slab, the program warned in r²SCAN+rVV10 that it couldn't confirm the electronic state as the lowest.", "The clean slab is magnetic in r²SCAN+rVV10 (up to 0.42 μB on an atom), but not in PBEsol and RPBE. That magnetism may be an error of the functional, which its values then carry."]}, "run_times": ["r²SCAN+rVV10 relaxation of a bulk metal in the DFT code (1 atoms): 12 s on 8 vCPUs (AMD EPYC).", "r²SCAN+rVV10 relaxation of a clean slab (80 atoms): 1,689 s on 16 vCPUs (AMD EPYC).", "PBEsol relaxation of a bulk metal in the DFT code (1 atoms): 8 s on 8 vCPUs (AMD EPYC).", "PBEsol relaxation of a clean slab, 2 runs (80 atoms): 50 to 298 s each on 16 vCPUs (AMD EPYC).", "search for sites and paths on the learned potential PET-MAD-S v1.6.0 (81 atoms): 300 s on 8 vCPUs (AMD EPYC).", "PBEsol single points that steer the search in the DFT code, 3 runs (81 atoms): 233 to 261 s each on 16 vCPUs (AMD EPYC, AMD EPYC 9755, Intel Xeon 6975P-C).", "search for sites and paths on the learned potential PET-MAD-S v1.6.0, corrected to the DFT points so far, 2 runs (81 atoms): 273 to 329 s each on 8 vCPUs (AMD EPYC).", "PBEsol points that settle a minimum, and its search for lower states, in the DFT code, 2 runs (81 atoms): 396 to 746 s each on 16 vCPUs (AMD EPYC, AMD EPYC 9755).", "PBEsol points that settle a saddle, and its search for lower states, in the DFT code (81 atoms): 414 s on 16 vCPUs (AMD EPYC).", "PBEsol single point of a clean slab, with the search for lower states, in the DFT code (80 atoms): 323 s on 16 vCPUs (AMD EPYC).", "PBEsol states of a free atom in the DFT code (1 atoms): 10 s on 8 vCPUs (AMD EPYC).", "PBEsol single points for the adatom's vibrations in the DFT code, 2 runs (81 atoms): 321 to 538 s each on 16 vCPUs (Intel Xeon).", "r²SCAN+rVV10 single point of a clean slab, with the search for lower states, in the DFT code (80 atoms): 945 s on 16 vCPUs (AMD EPYC).", "r²SCAN+rVV10 states of a free atom in the DFT code (1 atoms): 34 s on 8 vCPUs (AMD EPYC).", "r²SCAN+rVV10 points that settle a minimum, and its search for lower states, in the DFT code, 2 runs (81 atoms): 1,767 to 2,470 s each on 16 vCPUs (AMD EPYC, Intel Xeon).", "r²SCAN+rVV10 points that settle a saddle, and its search for lower states, in the DFT code (81 atoms): 5,177 s on 16 vCPUs (Intel Xeon).", "RPBE relaxation of a bulk metal in the DFT code (1 atoms): 9 s on 8 vCPUs (AMD EPYC).", "RPBE relaxation of a clean slab, 2 runs (80 atoms): 60 to 336 s each on 16 vCPUs (AMD EPYC).", "RPBE single point of a clean slab, with the search for lower states, in the DFT code (80 atoms): 445 s on 16 vCPUs (AMD EPYC).", "RPBE states of a free atom in the DFT code (1 atoms): 9 s on 8 vCPUs (AMD EPYC).", "RPBE points that settle a minimum, and its search for lower states, in the DFT code, 2 runs (81 atoms): 616 to 773 s each on 16 vCPUs (AMD EPYC 9755, Intel Xeon).", "RPBE points that settle a saddle, and its search for lower states, in the DFT code (81 atoms): 815 s on 16 vCPUs (AMD EPYC 9755)."]}